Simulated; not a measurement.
{"formula": "YCoC", "space_group": "P4_2/mmc", "property": "Bader charges", "method": {"name": "r²SCAN, with Bader's analysis of the density", "program": "our DFT code", "known_error": "In our tests on over 100 crystals, our DFT code's and VASP's mean charges of an element differed by 0.01 e in the median, and by about 0.3 e at most, in perchlorates, where our DFT code's match a calculation with all the electrons."}, "notes": ["A Bader charge is not an oxidation state: in a salt it's usually smaller, and in an alloy it also counts how the atoms share the space.", "Our own script averages the atoms' charges, and gives any maximum of the density on a bond between two like atoms of a non-metal or metalloid to those atoms.", "Electrons between the atoms, as in an electride, count as an atom's unless the density has a maximum there.", "The remaining notes are on the crystal's structure and ground state.", "r²SCAN can give a metal moments that are too large, or that the real one lacks, and can choose the wrong order."], "structure": {"cell": {"a": 3.632, "c": 6.946}, "sites": [["Y", "2e", 0, 0, 0.25], ["Co", "2b", 0.5, 0.5, 0], ["C", "2c", 0, 0.5, 0]], "relaxed_in": "r²SCAN", "starting_structure": "a calculated one from the Materials Project"}, "values": {"mean_charges_e": {"Y": 1.81, "Co": -0.1, "C": -1.71}, "mean_basin_volumes_Å3": {"Y": 14.4, "Co": 17.3, "C": 14.1}}, "ground_state": {"method": "r²SCAN", "program": "our DFT code", "energy_above_hull_meV_per_atom": 0, "magnetic_order": "antiferromagnetic"}, "run_times": {"this_property": ["Our DFT code, r²SCAN single point with Bader charges (24 atoms, 245 k-points, spin-polarised): 21 s on 16 vCPUs (AMD EPYC)."]}}